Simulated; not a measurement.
{"material": "amorphous SiO₂/largely crystalline HfO₂ with an oxide layer of 75% Al and 25% Po", "family": "dipole layers between amorphous silica and largely crystalline hafnia", "design": {"dopant": "Po", "codopant": "Al", "share": 75}, "added_cations_1e14_per_cm2": {"Al": 5.44, "Po": 1.81}, "method": "Learned potentials made this structure. NEP89 quenched the two films, and PET-MAD relaxed them, and then, with every mass set to 25 u, melted the middle of the stack at 5000 K, held it at 3200 K for 4.5 ps, cooled it to 1400 K in 9 ps and then to 100 K, and relaxed it. r²SCAN at 500 eV (PAW, Γ point, dipole correction) then relaxed it for up to 12 steps, towards 0.12 eV/Å. Atoms tagged 0 stayed where the potentials put them, and those tagged 2 moved as one body. The undoped stacks' and crystalline oxides' values were calculated beforehand in the DFT code, with the same PAW files. A threshold shift is the vacuum step of a blank, which is the same stack with a layer of HfO₂, less this stack's.", "check_against_measurements": "This method missed its check: for six elements, differences between mean shifts were 0.32 V off, where 0.25 was allowed and predicting no change gives 0.44. That supports a large change's direction, and not its size. The other quantities are unchecked. Measured with Al alone, in other stacks: +40 mV for each 10¹⁴/cm² (Suarez-Segovia et al., IEEE Electron Device Letters), and +0.12 V for 0.56 nm of its oxide (Zheng et al., IEEE Transactions on Electron Devices, 2022). No measured shift was compared for Po.", "limits": "There is no silicon channel, gate metal or fixed charge, and the layer was put at the interface by hand. The potentials have no explicit long-range electrostatics. PET-MAD's energies favour large dipoles more than r²SCAN's do, so it probably exaggerates differences between layers. The slab's free faces can set its gap. The melt's height is fixed by an assumed volume for each oxide, which the added thickness mostly repeats.", "note": "This is one small glass. Its step scatters from glass to glass by 0.6 to 1.2 V, depending on the layer, so only the mean of many is a prediction. A state's shares are as the DFT code divides it among the atoms, and another division would give other shares.", "zero_of_the_shifts": "The blank only adds HfO₂ to HfO₂, which should shift nothing, yet its vacuum step lies 0.26 ± 0.05 V from that of the stack with no layer, for an unknown cause. So the zero of these shifts is unsure by about that much, and those from the blank were mostly more negative than the measured ones.", "threshold_shift_of_all_cells_V": {"mean": -0.368, "standard_error": 0.079, "cells": 126, "mean_from_the_stack_with_no_layer": -0.106}, "r2SCAN": {"vacuum_step_hafnia_less_silica_eV": -1.453, "slab_gap_eV": 3.395, "highest_filled_state_shares": {"O": 0.94, "Si": 0.01, "Hf": 0.03, "Al": 0.02, "Po": 0.0}, "lowest_empty_state_shares": {"O": 0.47, "Si": 0.0, "Hf": 0.15, "Al": 0.01, "Po": 0.37}, "threshold_shift_V": 0.906, "largest_force_left_eV_per_angstrom": 0.108, "dopants": {"Al": {"effective_coordination_number": 4.06, "oxygen_bond_angstrom": 1.766, "share_of_its_oxygens_on_Si": 0.43, "share_of_its_oxygens_on_Hf": 0.62}, "Po": {"effective_coordination_number": 3.8, "oxygen_bond_angstrom": 2.105, "share_of_its_oxygens_on_Si": 0.22, "share_of_its_oxygens_on_Hf": 0.89}}, "Si_O_Si_bridges": 42, "oxygens_on_one_Si": 12, "O_O_bonds": 0}, "structure_from_the_learned_potentials": {"cell_angstrom": [10.5, 10.5, 29.0], "elements": "O O Si Si O O O O O Si O O O Si Si Si O O Si O Si O O Si O Si O Si O O O O O O O Si Si O Si O Si Si Si O O O Si Si O Si O O O O Si O O Si O O O O O O Si O O O O O Si O Hf O O O O Hf Hf Hf O O O O O Hf O Hf O Hf O O O O Hf Hf O O Hf O O O Hf Hf Hf O O O O Hf O O Hf O O Hf Hf O O O O O O O O Hf O Hf O O O O Hf O O O Hf Hf O Hf O O Hf O O O O Al O Po O Al Po O Al O Al Al O O Al O O O O", "tags": "010111000101001111101011001110110110000000100001010000011011101101010011221212221111212121112222121211121222112221121122122111121112122122211212111111111111111111111", "positions_angstrom": [[4.548, 9.423, 6.335], [9.786, 3.364, 9.455], [1.286, 8.733, 8.944], [0.75, 2.715, 9.723], [3.818, 1.628, 13.575], [3.283, 0.833, 10.556], [8.358, 1.677, 8.505], [8.595, 7.397, 7.799], [8.01, 4.345, 7.61], [4.316, 6.677, 10.282], [7.079, 8.586, 5.846], [0.846, 1.731, 10.998], [4.397, 6.359, 8.722], [4.321, 5.8, 7.226], [5.477, 8.549, 12.185], [4.642, 0.287, 13.772], [8.798, 8.217, 10.33], [4.678, 3.032, 10.857], [8.625, 5.076, 11.3], [0.946, 1.65, 8.487], [9.37, 7.172, 9.235], [2.76, 8.645, 8.257], [5.906, 1.21, 9.732], [4.236, 4.951, 14.714], [8.089, 6.135, 5.619], [7.242, 4.876, 6.266], [7.09, 8.57, 12.276], [4.362, 1.808, 9.867], [5.133, 10.135, 12.394], [6.336, 0.711, 5.363], [4.941, 8.108, 10.695], [2.73, 6.505, 10.565], [6.229, 2.314, 7.403], [4.743, 7.663, 13.295], [1.69, 7.911, 13.809], [0.662, 1.818, 6.876], [0.393, 9.435, 6.269], [3.767, 2.085, 8.337], [6.037, 2.273, 5.805], [2.039, 2.406, 6.301], [8.977, 3.139, 8.074], [6.831, 1.205, 8.403], [1.825, 0.394, 11.146], [0.237, 0.528, 5.97], [6.647, 10.227, 7.782], [4.456, 2.57, 5.664], [3.451, 2.866, 6.92], [8.553, 7.976, 11.942], [1.895, 8.942, 5.828], [1.937, 5.181, 11.076], [9.952, 2.892, 6.792], [6.951, 3.549, 5.294], [3.434, 4.455, 7.202], [9.718, 8.455, 5.676], [8.378, 7.651, 6.211], [5.047, 4.37, 13.432], [1.641, 4.068, 9.893], [3.227, 8.516, 6.683], [3.26, 2.716, 18.735], [0.79, 5.741, 12.027], [1.686, 10.419, 12.641], [3.613, 6.975, 6.355], [2.911, 4.363, 12.093], [5.101, 5.554, 11.123], [6.135, 9.835, 6.285], [9.091, 5.702, 9.867], [0.512, 7.299, 9.121], [8.415, 6.36, 12.252], [0.296, 9.447, 7.882], [5.799, 5.492, 6.659], [4.524, 4.258, 11.898], [1.332, 9.628, 10.254], [1.438, 0.151, 22.177], [5.273, 8.906, 21.698], [5.098, 4.364, 18.149], [0.069, 0.155, 23.65], [9.426, 7.178, 19.243], [9.275, 1.901, 23.277], [1.437, 7.151, 22.176], [9.275, 8.9, 23.28], [2.179, 5.595, 18.188], [1.179, 2.486, 14.608], [1.269, 0.073, 20.042], [9.024, 1.755, 13.605], [5.318, 7.154, 23.656], [8.304, 3.93, 17.533], [8.13, 0.151, 23.705], [10.166, 3.545, 14.22], [2.55, 1.901, 21.893], [0.082, 5.381, 19.349], [0.18, 5.353, 14.625], [5.451, 0.925, 17.73], [0.07, 7.154, 23.65], [8.129, 3.652, 23.704], [4.022, 8.9, 23.281], [6.686, 7.152, 22.182], [10.193, 4.558, 17.64], [0.022, 5.407, 21.692], [7.431, 1.778, 14.978], [7.798, 1.902, 21.893], [3.753, 9.674, 14.608], [8.31, 0.464, 16.324], [2.563, 7.696, 18.01], [1.437, 3.652, 22.176], [0.0, 8.874, 19.603], [8.129, 7.15, 23.706], [5.318, 0.153, 23.654], [7.798, 5.402, 21.893], [6.453, 3.012, 16.283], [4.492, 9.924, 16.576], [7.8, 8.901, 21.894], [5.318, 3.653, 23.656], [4.022, 5.401, 23.282], [9.449, 3.88, 12.192], [1.25, 3.762, 20.048], [4.023, 1.9, 23.283], [5.432, 8.751, 19.478], [1.388, 7.265, 19.949], [0.023, 8.906, 21.693], [5.272, 5.406, 21.698], [9.151, 9.945, 18.605], [0.069, 3.653, 23.648], [2.877, 3.652, 23.704], [3.343, 1.175, 16.326], [8.608, 4.771, 19.535], [1.472, 1.887, 19.252], [4.486, 6.79, 18.607], [6.687, 0.15, 22.182], [6.682, 7.241, 20.058], [7.269, 5.843, 17.626], [7.979, 2.277, 18.542], [2.878, 0.151, 23.704], [4.661, 2.606, 17.091], [0.022, 1.906, 21.691], [2.551, 8.902, 21.89], [3.653, 3.616, 15.526], [9.274, 5.401, 23.278], [6.686, 3.652, 22.182], [5.271, 1.907, 21.698], [10.254, 10.447, 16.78], [5.78, 0.41, 15.014], [2.877, 7.151, 23.703], [7.385, 0.453, 18.256], [2.55, 5.402, 21.891], [0.341, 9.977, 15.072], [3.446, 8.012, 16.275], [9.695, 8.697, 12.77], [2.798, 2.123, 14.871], [5.173, 5.78, 15.716], [3.561, 4.775, 19.469], [0.595, 1.532, 17.606], [3.388, 7.863, 14.411], [8.063, 2.187, 11.776], [2.995, 5.952, 14.364], [5.548, 5.941, 17.363], [7.364, 4.053, 11.03], [0.651, 9.314, 13.501], [1.299, 6.202, 13.665], [3.663, 9.309, 18.576], [8.828, 3.248, 15.664], [7.891, 6.348, 19.207], [6.587, 2.149, 13.112], [6.148, 9.024, 17.624], [6.57, 10.339, 20.011], [0.903, 8.867, 17.745]]}, "structure_after_r2SCAN": {"cell_angstrom": [10.5, 10.5, 29.0], "elements": "O O Si Si O O O O O Si O O O Si Si Si O O Si O Si O O Si O Si O Si O O O O O O O Si Si O Si O Si Si Si O O O Si Si O Si O O O O Si O O Si O O O O O O Si O O O O O Si O Hf O O O O Hf Hf Hf O O O O O Hf O Hf O Hf O O O O Hf Hf O O Hf O O O Hf Hf Hf O O O O Hf O O Hf O O Hf Hf O O O O O O O O Hf O Hf O O O O Hf O O O Hf Hf O Hf O O Hf O O O O Al O Po O Al Po O Al O Al Al O O Al O O O O", "tags": "010111000101001111101011001110110110000000100001010000011011101101010011221212221111212121112222121211121222112221121122122111121112122122211212111111111111111111111", "positions_angstrom": [[4.548, 9.423, 6.335], [9.776, 3.367, 9.458], [1.286, 8.733, 8.944], [0.743, 2.723, 9.715], [3.723, 1.66, 13.567], [3.272, 0.85, 10.566], [8.358, 1.677, 8.505], [8.595, 7.397, 7.799], [8.01, 4.345, 7.61], [4.297, 6.696, 10.275], [7.079, 8.586, 5.846], [0.827, 1.739, 10.988], [4.397, 6.359, 8.722], [4.321, 5.8, 7.226], [5.422, 8.582, 12.186], [4.573, 0.336, 13.777], [8.786, 8.231, 10.325], [4.67, 3.053, 10.855], [8.594, 5.105, 11.312], [0.946, 1.65, 8.487], [9.366, 7.181, 9.234], [2.76, 8.645, 8.257], [5.906, 1.228, 9.737], [4.143, 4.997, 14.702], [8.089, 6.135, 5.619], [7.242, 4.876, 6.266], [7.033, 8.586, 12.255], [4.355, 1.819, 9.869], [5.093, 10.171, 12.416], [6.336, 0.711, 5.363], [4.896, 8.136, 10.694], [2.713, 6.519, 10.557], [6.229, 2.314, 7.403], [4.669, 7.708, 13.296], [1.602, 7.964, 13.81], [0.662, 1.818, 6.876], [0.393, 9.435, 6.269], [3.767, 2.085, 8.337], [6.037, 2.273, 5.805], [2.039, 2.406, 6.301], [8.977, 3.139, 8.074], [6.831, 1.205, 8.403], [1.808, 0.408, 11.143], [0.237, 0.528, 5.97], [6.647, 10.227, 7.782], [4.456, 2.57, 5.664], [3.451, 2.866, 6.92], [8.504, 8.013, 11.934], [1.895, 8.942, 5.828], [1.917, 5.198, 11.066], [9.952, 2.892, 6.792], [6.951, 3.549, 5.294], [3.434, 4.455, 7.202], [9.718, 8.455, 5.676], [8.378, 7.651, 6.211], [4.997, 4.42, 13.443], [1.622, 4.083, 9.887], [3.227, 8.516, 6.683], [3.063, 2.765, 18.754], [0.767, 5.774, 12.007], [1.637, 10.448, 12.644], [3.613, 6.975, 6.355], [2.886, 4.372, 12.076], [5.078, 5.58, 11.134], [6.135, 9.835, 6.285], [9.074, 5.719, 9.878], [0.512, 7.299, 9.121], [8.382, 6.401, 12.25], [0.296, 9.447, 7.882], [5.799, 5.492, 6.659], [4.499, 4.277, 11.898], [1.332, 9.63, 10.256], [1.201, 0.196, 22.188], [5.036, 8.95, 21.709], [4.872, 4.436, 18.177], [-0.168, 0.2, 23.661], [9.217, 7.227, 19.279], [9.038, 1.946, 23.288], [1.2, 7.196, 22.187], [9.038, 8.944, 23.291], [2.003, 5.639, 18.19], [1.085, 2.583, 14.606], [1.063, 0.12, 20.057], [8.939, 1.821, 13.637], [5.081, 7.199, 23.667], [8.111, 3.983, 17.551], [7.893, 0.196, 23.716], [10.057, 3.628, 14.249], [2.313, 1.946, 21.904], [-0.124, 5.434, 19.368], [0.078, 5.444, 14.624], [5.277, 0.993, 17.752], [-0.167, 7.199, 23.661], [7.892, 3.697, 23.715], [3.785, 8.945, 23.292], [6.449, 7.196, 22.193], [10.013, 4.59, 17.668], [-0.214, 5.452, 21.704], [7.32, 1.868, 14.991], [7.561, 1.946, 21.905], [3.69, 9.709, 14.61], [8.162, 0.538, 16.339], [2.396, 7.741, 17.988], [1.2, 3.696, 22.187], [-0.185, 8.911, 19.605], [7.892, 7.195, 23.718], [5.081, 0.198, 23.666], [7.562, 5.447, 21.904], [6.307, 3.087, 16.329], [4.342, 9.989, 16.59], [7.563, 8.946, 21.905], [5.081, 3.698, 23.667], [3.785, 5.446, 23.293], [9.42, 3.931, 12.213], [1.057, 3.815, 20.058], [3.786, 1.945, 23.294], [5.237, 8.809, 19.491], [1.201, 7.305, 19.959], [-0.214, 8.95, 21.704], [5.035, 5.451, 21.71], [8.972, 9.988, 18.619], [-0.168, 3.698, 23.659], [2.64, 3.697, 23.715], [3.202, 1.236, 16.31], [8.411, 4.816, 19.56], [1.273, 1.93, 19.271], [4.297, 6.869, 18.63], [6.45, 0.195, 22.194], [6.474, 7.286, 20.072], [7.069, 5.886, 17.666], [7.813, 2.326, 18.566], [2.641, 0.196, 23.716], [4.498, 2.676, 17.114], [-0.214, 1.951, 21.702], [2.314, 8.946, 21.901], [3.553, 3.658, 15.495], [9.037, 5.446, 23.289], [6.449, 3.697, 22.193], [5.034, 1.952, 21.709], [10.092, 10.466, 16.78], [5.673, 0.5, 15.039], [2.64, 7.196, 23.714], [7.219, 0.503, 18.273], [2.313, 5.446, 21.903], [0.238, 10.051, 15.077], [3.276, 8.05, 16.262], [9.625, 8.762, 12.772], [2.692, 2.171, 14.846], [5.021, 5.839, 15.743], [3.323, 4.808, 19.476], [0.437, 1.548, 17.616], [3.302, 7.906, 14.398], [8.005, 2.239, 11.808], [2.909, 5.994, 14.318], [5.351, 6.0, 17.4], [7.335, 4.08, 11.039], [0.576, 9.375, 13.512], [1.213, 6.255, 13.65], [3.48, 9.37, 18.559], [8.674, 3.355, 15.669], [7.688, 6.39, 19.24], [6.506, 2.2, 13.108], [5.984, 9.099, 17.646], [6.377, 10.395, 20.025], [0.723, 8.896, 17.75]]}, "run_times": ["melt and quench of 2 cells with the learned potential PET-MAD, 64 runs (165 atoms): 3,810 to 7,407 s each on 4 vCPUs (AMD EPYC).", "r²SCAN relaxation, 127 runs (165 atoms): 298 to 1,766 s each on 16 vCPUs (AMD EPYC, Intel Xeon).", "HSE06 single point, 4 runs (165 atoms): 636 to 881 s each on 16 vCPUs (AMD EPYC, Intel Xeon)."]}